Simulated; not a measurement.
{"formula": "MnGaAl3", "space_group": "Imma", "property": "orbital make-up of the electronic states", "method": {"name": "r²SCAN, with Löwdin's projections of the states", "program": "our DFT code", "known_error": "In our tests on 61 crystals, our DFT code and VASP agreed within 0.05 eV on a centre and 1 point on a share nine times in ten, but another choice of orbitals often changes a share by 10 to 60% of itself, and typically moves a centre by 0.1 eV, or by 0.3 for an early metal's d and 0.7 for a metal's p."}, "notes": ["Our DFT code projects the states on free atoms' orbitals, made orthogonal by Löwdin's method, and our own script averages over energy, so counts and shares are approximate.", "A shell's centre is the mean energy of the middle 80% of its filled states, over all its element's atoms, and its marks are the means around their 10% and 90% points. Its count includes its share of the bonds, so a formally empty shell has one too.", "Energies are from the Fermi level, and states are counted down to −12 eV, or −17 for Ga 4s, Ga 4p and Al 3p. A shell may have gaps between its marks, so its centre is a mean and needn't be a level. Weight in a distant band can pull a mark far out, and the centre too.", "Densities of states are of both spins, and are converged to about 5%, except beside narrow peaks and in dips. Those at the Fermi level are averaged over about 0.1 eV, so beside a steep edge they take in its tail.", "The rest of the states lies in shells that aren't named, such as most elements' outer s, or in no orbital, as between the atoms. Most metals' empty p shells aren't projected on, so their neighbours' counts and shares take in part of that weight.", "The remaining notes are on the crystal's structure and ground state.", "r²SCAN can give a metal moments that are too large, or that the real one lacks, and can choose the wrong order."], "structure": {"cell": {"a": 4.938, "b": 9.762, "c": 6.536}, "sites": [["Mn", "4e", 0, 0.25, 0.9209], ["Ga", "4a", 0, 0, 0], ["Al", "4c", 0.25, 0.25, 0.25], ["Al", "8h", 0, 0.1181, 0.5946]], "relaxed_in": "r²SCAN", "starting_structure": "a calculated one from the Alexandria database"}, "values": {"filled_shells": {"Mn 3d": {"electrons_per_atom": 6.0, "centre_eV": -2.27, "lower_mark_eV": -4.1, "upper_mark_eV": -0.7}, "Ga 4s": {"electrons_per_atom": 1.2, "centre_eV": -6.34, "lower_mark_eV": -9.8, "upper_mark_eV": -1.7}, "Ga 4p": {"electrons_per_atom": 2.1, "centre_eV": -3.94, "lower_mark_eV": -8.1, "upper_mark_eV": -1.1}, "Al 3p": {"electrons_per_atom": 2.1, "centre_eV": -4.17, "lower_mark_eV": -8.6, "upper_mark_eV": -1.0}}, "states_at_the_fermi_level_per_eV_per_atom": 0.3, "mean_states_per_eV_per_atom_in_ranges_from_the_fermi_level": {"−1.5 to 0 eV": 0.48, "−0.3 to 0 eV": 0.26, "0 to 0.3 eV": 0.31, "0 to 1.5 eV": 0.43}, "shares_at_the_fermi_level_percent": {"Mn 3d": 46, "Al 3p": 28, "Ga 4p": 10, "Ga 4s": 3, "the rest": 13}, "states_at_the_fermi_level_per_eV_per_atom_of_its_element": {"Mn 3d": 0.69, "Ga 4s": 0.045, "Ga 4p": 0.15, "Al 3p": 0.14}}, "ground_state": {"method": "r²SCAN", "program": "our DFT code", "energy_above_hull_meV_per_atom": 99, "magnetic_order": "antiferromagnetic"}, "notes_on_the_results": {"notes": ["Within 1.5 eV of the Fermi level the density of states, per eV and atom and averaged over about 0.1 eV, is highest (0.66) at −1.35 eV. Within 1.5 eV of the Fermi level it is lowest (0.26) at −0.25 eV."]}, "run_times": {"this_property": ["Our DFT code, r²SCAN single point with density of states (20 atoms, 168 k-points, 910-point k-mesh for the density of states, spin-polarised): 72 s on 16 vCPUs (AMD EPYC)."]}}